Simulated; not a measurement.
{"formula": "C22H28Ag2N4O10S2", "space_group": "P-1", "property": "electric field gradients and quadrupole couplings", "method": {"name": "r²SCAN+rVV10", "program": "dft", "known_error": "In our tests on 74 crystals, 83 quadrupole couplings of various elements lay typically 10% from the measured ones, and within 25% four times in five, though small ones can be far off."}, "notes": ["The gradients are for atoms at rest. Vzz is the tensor's principal value of largest size. A coupling is the size of eQVzz/h, for the isotope's tabulated quadrupole moment Q (Stone, IAEA, INDC(NDS)-0833, 2021). A site's number counts its element's sites in the structure's order.", "Our tests had no ²H, and no ¹⁴N in a molecule. Where water or a CH₃, NH₃ or NH₄ group turns, a measured coupling is an average, and can be far smaller.", "The remaining notes are on the crystal's structure and ground state.", "r²SCAN+rVV10 puts Cu's and Ag's filled d levels too high, so such a compound's gap is typically 0.6 to 1.1 eV too narrow, and can close."], "caution": "Some of these results are doubtful; see the notes after them.", "structure": {"cell": {"a": 7.783, "b": 9.158, "c": 10.263, "alpha": 71.81, "beta": 76.46, "gamma": 72.95}, "sites": [["Ag", "2i", 0.1955, 0.4666, 0.0592], ["C", "2i", 0.0292, 0.3392, 0.3613], ["C", "2i", 0.0908, 0.6642, 0.5154], ["C", "2i", 0.0995, 0.9901, 0.0024], ["C", "2i", 0.1085, 0.4013, 0.7322], ["C", "2i", 0.2261, 0.5285, 0.4997], ["C", "2i", 0.2332, 0.3946, 0.6127], ["C", "2i", 0.3555, 0.5265, 0.3695], ["C", "2i", 0.3678, 0.6663, 0.2661], ["C", "2i", 0.4065, 0.6086, 0.7789], ["C", "2i", 0.4719, 0.3862, 0.3438], ["C", "2i", 0.4922, 0.6621, 0.146], ["O", "2i", 0.0075, 0.2554, 0.0711], ["O", "2i", 0.0571, 0.0099, 0.2563], ["O", "2i", 0.265, 0.9921, 0.5626], ["O", "2i", 0.3153, 0.0922, 0.0937], ["O", "2i", 0.4848, 0.9555, 0.3259], ["N", "2i", 0.0219, 0.4686, 0.2538], ["N", "2i", 0.3949, 0.4731, 0.877], ["H", "2i", 0.0745, 0.7729, 0.4332], ["H", "2i", 0.1353, 0.235, 0.3488], ["H", "2i", 0.1123, 0.3005, 0.8223], ["H", "2i", 0.1736, 0.0359, 0.9], ["H", "2i", 0.1666, 0.8661, 0.0421], ["H", "2i", 0.1523, 0.9781, 0.6249], ["H", "2i", 0.2848, 0.78, 0.2788], ["H", "2i", 0.3444, 1.0052, 0.6176], ["H", "2i", 0.312, 0.7153, 0.7995], ["H", "2i", 0.3352, 0.285, 0.6117], ["H", "2i", 0.3855, -0.0323, 0.4039], ["H", "2i", 0.4298, 0.0061, 0.2417], ["H", "2i", 0.4718, 0.2719, 0.4173], ["H", "2i", 0.4923, 0.2302, 0.9336], ["S", "2i", 0.1215, 0.0956, 0.1152]], "relaxed_in": "r²SCAN+rVV10", "starting_structure": "a measured one from the Crystallography Open Database"}, "values": {"sites": {"Ag": {"Vzz_1e21_V_per_m2": -22.7, "asymmetry": 0.18}, "C1": {"Vzz_1e21_V_per_m2": 3.0, "asymmetry": 0.89}, "C2": {"Vzz_1e21_V_per_m2": 3.16, "asymmetry": 0.13}, "C3": {"Vzz_1e21_V_per_m2": 1.36, "asymmetry": 0.83}, "C4": {"Vzz_1e21_V_per_m2": 2.86, "asymmetry": 0.9}, "C5": {"Vzz_1e21_V_per_m2": 3.31, "asymmetry": 0.37}, "C6": {"Vzz_1e21_V_per_m2": 3.25, "asymmetry": 0.18}, "C7": {"Vzz_1e21_V_per_m2": 3.39, "asymmetry": 0.34}, "C8": {"Vzz_1e21_V_per_m2": 3.23, "asymmetry": 0.14}, "C9": {"Vzz_1e21_V_per_m2": 3.08, "asymmetry": 0.88}, "C10": {"Vzz_1e21_V_per_m2": 3.07, "asymmetry": 0.08}, "C11": {"Vzz_1e21_V_per_m2": 3.18, "asymmetry": 0.93}, "O1": {"Vzz_1e21_V_per_m2": 12.4, "asymmetry": 0.12, "isotope": "17O", "quadrupole_coupling_size_MHz": 7.69, "highest_NQR_line_MHz": 2.3}, "O2": {"Vzz_1e21_V_per_m2": 12.4, "asymmetry": 0.09, "isotope": "17O", "quadrupole_coupling_size_MHz": 7.68, "highest_NQR_line_MHz": 2.3}, "O3": {"Vzz_1e21_V_per_m2": -13.7, "asymmetry": 0.78, "isotope": "17O", "quadrupole_coupling_size_MHz": 8.48, "highest_NQR_line_MHz": 2.33}, "O4": {"Vzz_1e21_V_per_m2": 12.2, "asymmetry": 0.12, "isotope": "17O", "quadrupole_coupling_size_MHz": 7.58, "highest_NQR_line_MHz": 2.27}, "O5": {"Vzz_1e21_V_per_m2": -13.1, "asymmetry": 0.82, "isotope": "17O", "quadrupole_coupling_size_MHz": 8.08, "highest_NQR_line_MHz": 2.2}, "N1": {"Vzz_1e21_V_per_m2": -6.13, "asymmetry": 0.22, "Vzz_axis": "at 59° to its shortest bond (to C)", "isotope": "14N", "quadrupole_coupling_size_MHz": 3.03, "highest_NQR_line_MHz": 2.44}, "N2": {"Vzz_1e21_V_per_m2": -6.03, "asymmetry": 0.22, "Vzz_axis": "at 59° to its shortest bond (to C)", "isotope": "14N", "quadrupole_coupling_size_MHz": 2.98, "highest_NQR_line_MHz": 2.4}, "H1": {"Vzz_1e21_V_per_m2": 2.78, "asymmetry": 0.07, "isotope": "2H", "quadrupole_coupling_size_MHz": 0.192, "highest_NQR_line_MHz": 0.148}, "H2": {"Vzz_1e21_V_per_m2": 2.8, "asymmetry": 0.07, "isotope": "2H", "quadrupole_coupling_size_MHz": 0.193, "highest_NQR_line_MHz": 0.149}, "H3": {"Vzz_1e21_V_per_m2": 2.83, "asymmetry": 0.07, "isotope": "2H", "quadrupole_coupling_size_MHz": 0.196, "highest_NQR_line_MHz": 0.151}, "H4": {"Vzz_1e21_V_per_m2": 2.71, "asymmetry": 0.02, "isotope": "2H", "quadrupole_coupling_size_MHz": 0.187, "highest_NQR_line_MHz": 0.141}, "H5": {"Vzz_1e21_V_per_m2": 2.73, "asymmetry": 0.02, "isotope": "2H", "quadrupole_coupling_size_MHz": 0.188, "highest_NQR_line_MHz": 0.142}, "H6": {"Vzz_1e21_V_per_m2": 3.76, "asymmetry": 0.11, "isotope": "2H", "quadrupole_coupling_size_MHz": 0.26, "highest_NQR_line_MHz": 0.202}, "H7": {"Vzz_1e21_V_per_m2": 2.77, "asymmetry": 0.09, "isotope": "2H", "quadrupole_coupling_size_MHz": 0.191, "highest_NQR_line_MHz": 0.147}, "H8": {"Vzz_1e21_V_per_m2": 3.31, "asymmetry": 0.15, "isotope": "2H", "quadrupole_coupling_size_MHz": 0.229, "highest_NQR_line_MHz": 0.18}, "H9": {"Vzz_1e21_V_per_m2": 2.79, "asymmetry": 0.07, "isotope": "2H", "quadrupole_coupling_size_MHz": 0.193, "highest_NQR_line_MHz": 0.148}, "H10": {"Vzz_1e21_V_per_m2": 2.69, "asymmetry": 0.07, "isotope": "2H", "quadrupole_coupling_size_MHz": 0.186, "highest_NQR_line_MHz": 0.143}, "H11": {"Vzz_1e21_V_per_m2": 3.3, "asymmetry": 0.14, "isotope": "2H", "quadrupole_coupling_size_MHz": 0.228, "highest_NQR_line_MHz": 0.179}, "H12": {"Vzz_1e21_V_per_m2": 3.63, "asymmetry": 0.12, "isotope": "2H", "quadrupole_coupling_size_MHz": 0.251, "highest_NQR_line_MHz": 0.196}, "H13": {"Vzz_1e21_V_per_m2": 2.84, "asymmetry": 0.07, "isotope": "2H", "quadrupole_coupling_size_MHz": 0.196, "highest_NQR_line_MHz": 0.151}, "H14": {"Vzz_1e21_V_per_m2": 2.67, "asymmetry": 0.07, "isotope": "2H", "quadrupole_coupling_size_MHz": 0.184, "highest_NQR_line_MHz": 0.142}, "S": {"Vzz_1e21_V_per_m2": -1.12, "asymmetry": 0.27, "isotope": "33S", "quadrupole_coupling_size_MHz": 1.87, "highest_NQR_line_MHz": 0.948}}}, "ground_state": {"method": "r²SCAN+rVV10", "program": "dft", "energy_above_hull_meV_per_atom": 196, "magnetic_order": "none"}, "notes_on_the_results": {"notes": ["By Löwdin's projections, N1's p orbital along the axis of Vzz holds 1.55 electrons, and the two across it 1.20 each on average; N2's p orbital along the axis of Vzz holds 1.54 electrons, and the two across it 1.20 each on average. These counts move charge from anions to cations, so they compare only between sites with like neighbours, and to about 0.03 electron. In our tests such counts followed large changes of a gradient, but not always those of about 10%.", "Where the asymmetry is near 1, Vzz's sign and axis say little."]}, "run_times": {"this_property": ["r²SCAN+rVV10 single point with electric field gradients (68 atoms, 60 k-points): 34 s on 16 vCPUs (AMD EPYC).", "r²SCAN+rVV10 single point (68 atoms, 60 k-points): 44 s on 16 vCPUs (AMD EPYC).", "Together these used 21 vCPU-minutes."]}}